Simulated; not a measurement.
{"title": "Further dissociation, on bare Ta(110): first TiCl₄ dissociates at its bond to Cl; and in this step the fragment gives Cl to the face", "sort": "further dissociation", "process": "Steps of this sort occur in chemical vapour and atomic layer deposition. These molecules and this surface are one of many combinations that were calculated for comparison, and need not be a working process.", "equation": "TiCl₃* → TiCl₂* + Cl*", "notation": "A star marks what is bound to the surface.", "surface": "bare Ta(110), carrying the product of TiCl₄ → TiCl₃* + Cl*. Its Ti atom is bonded to four Ta of the face's own", "molecules": ["TiCl₄, titanium tetrachloride"], "series": [{"series": "on several surfaces: first TiCl₄ dissociates at its bond to Cl; and in this step the fragment gives Cl to the face", "what_changes": "the surface", "here": "bare Ta(110)"}, {"series": "on bare Ta(110): first TiL₄ dissociates at its bond to L; and in this step the fragment gives L to the face", "what_changes": "the ligand L", "here": "Cl"}, {"series": "on bare Ta(110): TiCl₄ loses one Cl after another, the first as it arrives from the gas", "what_changes": "the number of ligands already lost", "here": 1}], "method": {"slab": "The slab was cut from the bulk crystal, with 4 atomic layers. The lowest 2 are held at the bulk's places. The cell has r²SCAN+rVV10's own lattice constants. For this record DFT relaxed all but the 32 held atoms of the slab's 69 (Ta₆₄TiCl₄), in a periodic cell of 11.41 by 11.41 Å at 109° (1.23 nm²) that is 25 Å high.", "dft": "Plane-wave PAW DFT in our DFT code, with a cutoff of 510 eV (around which the plane waves fade out), a 3×3 mesh of k-points shifted from Γ by 0.5 and 0.5 of a step, Gaussian smearing of 0.2 eV and a dipole correction. Structures were converged on r²SCAN+rVV10's own forces, to 0.03 eV/Å unless a doubt says otherwise, by our optimiser, in which a learned potential only chooses the next point. Each energy is then a single point with a search for lower electronic states, magnetic ones included. The values in rev-vdW-DF2 and RPBE are such single points on r²SCAN+rVV10's structures, and not those methods' own minima or saddles. RPBE has no dispersion term, so can put a state that dispersion binds, as it does a large adsorbed molecule, far too high.", "search": "Paths were searched with the potential PET-MAD (PET-MAD-S 1.6, learned from r²SCAN without spin), with D3(BJ) added. From 9 choices of reacting atoms it relaxed 194 poses with the bonds half made, tried to climb from 9 of them to saddles, and drove the bonds from 20 other starts, and found 23 paths, repeats included. The choices were of these sorts: towards a Ta atom bonded to one Cl, ten Ta and one Ti; towards a Ta atom bonded to two Cl, ten Ta and one Ti; towards a Ta atom bonded to one Cl and ten Ta; towards a Ta atom bonded to ten Ta and one Ti. A second learned potential made 131 further searches for saddles. 10 of the lowest paths were then tried in DFT. The record gives one that runs downhill from the gas if there is one, and otherwise the lowest, preferring those without side reactions. Each saddle has a negative curvature in DFT, and was followed down on both sides. A lower path, or another reaction altogether, may exist.", "zero_point_terms": "They are harmonic, from the vibrations of 5 atoms at and around the reacting bonds, with all the others held. Each is for r²SCAN+rVV10's own states, and needn't suit a method whose value is between others.", "warnings": "The optimiser's points go through the program's interface for dynamics, which can warn of a trajectory's energy whenever the search jumps to an unrelated structure. A real change of electronic state at a given structure shows against its single point, and is then listed as a doubt."}, "known_errors": ["This sort of step hasn't been checked against measurements. Where 17 of our saddles' energies from the gas were set against experiments, mostly for small molecules on silicon and metals, r²SCAN+rVV10 was off by 0.38 eV on average (70% of their mean size), and too low in 16. On the same structures the error was 0.30 eV (55%) in rev-vdW-DF2, 0.28 eV (51%) in RPBE.", "In 97 random steps of this kind, searched with one potential, a second search with twice the tries found a path more than 0.1 eV lower, or one with no barrier, in 16, where barriers averaged 0.9 eV. Three slower ones hadn't ended, and neither search can find a mechanism that wasn't among its routes.", "On our structures, mostly of non-metals, VASP's single points repeated 133 of r²SCAN+rVV10's barriers to 0.008 eV on average (1% of their mean size), and 159 reaction energies to 0.012 eV (1%). A finer k-mesh moved such values by under 0.01 eV on average (under 1%), and by 0.17 eV at most.", "Energies are electronic ones, extrapolated to no smearing, with no zero-point, thermal or entropy terms and no spin–orbit coupling. They hold for this slab and coverage, and the slab's size wasn't varied for this case."], "reacting_bonds": {"site_and_mechanism": "towards a Ta atom bonded to ten Ta and one Ti", "bonds_to_break": ["Ti65–Cl68"], "pairs_that_the_search_drew_together": ["Cl68–Ta55"]}, "outcome": "One saddle was found on the path.", "values": [{"quantity": "barrier", "definition": "The energy of the saddle less that of the path's start. In RPBE, another of the path's saddles or minima gives a larger value, which is the one given.", "eV": {"r²SCAN+rVV10": 0.0, "rev-vdW-DF2": 0.03, "RPBE": 0.31}, "agreement": "The slab's 2 methods with dispersion span 0.03 eV.", "zero_point_term_to_add_eV": {"r²SCAN+rVV10": -0.01}}, {"quantity": "reverse barrier", "definition": "The energy of the saddle less that of the path's end.", "eV": {"r²SCAN+rVV10": 0.07, "rev-vdW-DF2": -0.03, "RPBE": -0.04}, "agreement": "The slab's 2 methods with dispersion lie on both sides of zero, and span 0.10 eV. RPBE, without dispersion, has the opposite sign to r²SCAN+rVV10.", "zero_point_term_to_add_eV": {"r²SCAN+rVV10": -0.01}}, {"quantity": "largest rise", "definition": "Each method's own largest rise from one state to a later one, between the reactants and the products, among the states that it calculated. In r²SCAN+rVV10 it's from the path's start to the saddle.", "eV": {"r²SCAN+rVV10": 0.0, "rev-vdW-DF2": 0.06, "RPBE": 0.35}, "agreement": "The slab's 2 methods with dispersion span 0.06 eV.", "zero_point_term_to_add_eV": {"r²SCAN+rVV10": -0.01}}, {"quantity": "reaction energy", "definition": "The energy of the path's end less that of the surface before the step. It's negative where the step releases energy. The product is the minimum in which this path ends, and may not be the lowest.", "eV": {"r²SCAN+rVV10": -0.12, "rev-vdW-DF2": -0.01, "RPBE": 0.35}, "agreement": "The slab's 2 methods with dispersion agree on the sign, and span 0.11 eV, or 92% of r²SCAN+rVV10's value. RPBE, without dispersion, has the opposite sign to r²SCAN+rVV10.", "zero_point_term_to_add_eV": {"r²SCAN+rVV10": 0.0}}, {"quantity": "reaction energy to the lowest product found", "definition": "The same equation's energy, to the lowest product of a separate search over sites and conformers, which a learned potential proposed and DFT relaxed. No path to that product was calculated. This case's series take this value. Its route or site, before it relaxed: towards a Ta atom bonded to one Cl and ten Ta. In it Ti65 is bonded to Ta55, Cl69, Cl68, Ta59 and Ta54; Cl66 is bonded to Ta56, Ta57 and Ta60.", "eV": {"r²SCAN+rVV10": -0.23, "rev-vdW-DF2": -0.24, "RPBE": -0.04}, "agreement": "The slab's 2 methods with dispersion agree on the sign, and span 0.01 eV, or 4% of r²SCAN+rVV10's value. RPBE, without dispersion, has the same sign as r²SCAN+rVV10."}], "notes": ["No rate is given, since the barrier or the vibrations that were calculated don't support one.", "In rev-vdW-DF2 the atoms' moments differ much from r²SCAN+rVV10's in the path's start, the saddle and the path's end.", "In RPBE the atoms' moments differ much from r²SCAN+rVV10's in the path's start and the saddle."], "states": {"about": "All of these are r²SCAN+rVV10's, unless a key names another method. An atom's number is its place in the cell, and a bonded neighbour is any atom within about 1.3 times the sum of the covalent radii, which at a saddle can be a mere contact. Energies count from the surface before the step, with any arriving gas far away. An imaginary wavenumber is from DFT's curvature along a direction that the optimiser's model gave, so its size is a lower limit. Atoms' moments are Hirshfeld's. A d band's centre is taken from 10 eV below the Fermi level to 5 eV above. The dipole is the whole cell's, and is positive where its positive end is on top.", "in_order": [{"state": "the surface before the step", "is": "a minimum", "energy_eV": 0.0, "lengths_Å": {"Ti65–Cl68": 2.23, "Cl68–Ta55": 4.1}, "bonded_neighbours_Å": {"Ta55": "Ti65 2.65, 10 Ta at 2.72 to 3.36", "Ti65": "Cl68 2.23, Cl69 2.55, Cl66 2.59, Ta55 2.65, Ta60 2.95, Ta56 3.16, Ta59 3.21", "Cl68": "Ti65 2.23"}, "bader_charges_e": {"Ta55": -0.22, "Ti65": 1.24, "Cl68": -0.65}, "moments_muB": {"cell": 0.97, "Ta55": 0.04, "Ti65": 0.96, "Cl68": -0.01}, "work_function_eV": 4.87, "d_band_centres_from_the_fermi_level_eV": {"Ta55": 0.53, "Ti65": 0.9}, "dipole_e_Å": 0.11}, {"state": "the path's start", "is": "a minimum", "energy_eV": -0.05, "lengths_Å": {"Ti65–Cl68": 2.48, "Cl68–Ta55": 2.65}, "bonded_neighbours_Å": {"Ta55": "Ti65 2.56, Cl68 2.65, 10 Ta at 2.72 to 3.35", "Ti65": "Cl68 2.48, Cl69 2.50, Cl66 2.56, Ta55 2.56, Ta60 2.80, Ta59 3.11, Ta56 3.15", "Cl68": "Ti65 2.48, Ta55 2.65, Ta54 2.76"}, "bader_charges_e": {"Ta55": 0.04, "Ti65": 0.99, "Cl68": -0.75}, "moments_muB": {"cell": 0.94, "Ta55": -0.08, "Ti65": 1.05, "Cl68": 0.02}, "work_function_eV": 3.99, "dipole_e_Å": 0.71, "other_bonds_since_the_reactants": "Ta54–Cl68 formed"}, {"state": "the saddle", "is": "a saddle", "energy_eV": -0.05, "lengths_Å": {"Ti65–Cl68": 2.59, "Cl68–Ta55": 2.63}, "imaginary_wavenumber_per_cm": 34, "bonded_neighbours_Å": {"Ta55": "Ti65 2.53, Cl68 2.63, 10 Ta at 2.70 to 3.34", "Ti65": "Cl69 2.51, Cl66 2.58, Cl68 2.59, Ta55 2.53, Ta60 2.82, Ta59 3.10, Ta56 3.15", "Cl68": "Ti65 2.59, Ta55 2.63, Ta54 2.69"}, "bader_charges_e": {"Ta55": 0.02, "Ti65": 0.96, "Cl68": -0.76}, "moments_muB": {"cell": 0.94, "Ta55": -0.08, "Ti65": 1.1, "Cl68": 0.01}, "work_function_eV": 3.94, "dipole_e_Å": 0.73, "other_bonds_since_the_reactants": "Ta54–Cl68 formed"}, {"state": "the path's end", "is": "a minimum", "energy_eV": -0.12, "lengths_Å": {"Ti65–Cl68": 3.31, "Cl68–Ta55": 2.61}, "bonded_neighbours_Å": {"Ta55": "Ti65 2.60, Cl68 2.61, 10 Ta at 2.75 to 3.36", "Ti65": "Cl69 2.53, Cl66 2.54, Ta55 2.60, Ta60 2.71, Ta56 3.05, Ta59 3.13", "Cl68": "Ta50 2.56, Ta54 2.60, Ta55 2.61"}, "bader_charges_e": {"Ta55": 0.0, "Ti65": 0.86, "Cl68": -0.77}, "moments_muB": {"cell": 1.23, "Ta55": -0.02, "Ti65": 1.33, "Cl68": 0.01}, "work_function_eV": 3.84, "dipole_e_Å": 0.8, "other_bonds_since_the_reactants": "Ta50–Cl68, Ta54–Cl68 and Ta63–Cl67 formed, and Ta50–Cl67 parted"}]}, "structures": {"about": "Positions in Å of the reacting groups and the atoms that hold them, with the vacuum along +z. The slab is periodic in its plane, so two bonded atoms may be printed a cell apart. The minima and saddles are r²SCAN+rVV10's.", "the path's start": "Ta50 2.83 7.99 12.92; Ta54 5.74 8.04 12.98; Ta55 4.72 10.73 12.84; Ta56 3.73 13.38 12.94; Ta59 7.65 10.70 12.89; Ta60 6.67 13.45 12.89; Ti65 5.62 11.85 14.94; Cl66 5.17 14.38 14.88; Cl68 4.89 9.49 15.17; Cl69 8.06 12.37 14.88", "the saddle": "Ta50 2.83 8.01 12.96; Ta54 5.76 8.03 12.96; Ta55 4.71 10.73 12.81; Ta56 3.73 13.38 12.94; Ta59 7.65 10.69 12.89; Ta60 6.66 13.44 12.90; Ti65 5.59 11.80 14.93; Cl66 5.17 14.35 14.88; Cl68 4.72 9.37 15.06; Cl69 8.04 12.35 14.89", "the path's end": "Ta50 2.83 7.97 12.95; Ta54 5.77 8.00 12.92; Ta55 4.73 10.73 12.88; Ta56 3.75 13.38 12.95; Ta59 7.60 10.71 12.93; Ta60 6.67 13.48 12.91; Ti65 5.61 12.03 14.95; Cl66 5.14 14.53 14.85; Cl68 4.27 9.01 14.79; Cl69 8.12 12.40 14.88"}, "run_times": ["search for the lowest product with the learned potential PET-MAD and D3(BJ), 2 runs (69 atoms): 135 to 160 s each on 16 vCPUs (AMD EPYC, Intel Xeon).", "first guesses at the step's saddles with the learned potential PET-MAD and D3(BJ), 2 runs (69 atoms): 104 to 208 s each on 16 vCPUs (AMD EPYC, Intel Xeon).", "relaxations with a learned potential, and not DFT, 2 runs (69 atoms): 5 to 31 s each on one shared H100.", "checks of the proposed structures with the learned potential PET-MAD and D3(BJ), 3 runs (69 atoms): 18 to 49 s each on 8 vCPUs (Intel Xeon).", "r²SCAN+rVV10 relaxation in our DFT code, with the learned potential PET-MAD choosing the steps, 5 runs (64 to 69 atoms): 485 to 1,146 s each on 16 vCPUs (Intel Xeon, Intel Xeon Platinum 8375C).", "r²SCAN+rVV10 single point in our DFT code, with a search for lower electronic states, 5 runs (64 to 69 atoms): 1,048 to 3,245 s each on 16 vCPUs (AMD EPYC, AMD EPYC 9755, Intel Xeon, Intel Xeon 6975P-C).", "r²SCAN+rVV10 relaxation of a molecule in our DFT code, with the learned potential PET-MAD choosing the steps (5 atoms): 15 s on 8 vCPUs (AMD EPYC).", "r²SCAN+rVV10 single point of a molecule in our DFT code, with a search for lower electronic states (5 atoms): 28 s on 8 vCPUs (AMD EPYC).", "r²SCAN+rVV10 relaxation in our DFT code, with the learned potential PET-MAD choosing the steps, 4 runs (69 atoms): 593 to 1,313 s each on 32 vCPUs (AMD EPYC, Intel Xeon).", "r²SCAN+rVV10 single point in our DFT code, with a search for lower electronic states, 7 runs (69 atoms): 511 to 2,469 s each on 32 vCPUs (AMD EPYC, Intel Xeon).", "search for the step's paths with the learned potential PET-MAD and D3(BJ) (69 atoms): 676 s on 16 vCPUs (Intel Xeon).", "searches for saddles and their ends with a learned potential, and not DFT, 3 runs (69 atoms): 3 to 70 s each on one shared H100.", "turning groups about their bonds, with no energies: 2 s on 4 vCPUs (Intel Xeon).", "r²SCAN+rVV10 search for saddles and their ends in our DFT code, with the learned potential PET-MAD choosing the steps (69 atoms): 15,034 s on 32 vCPUs (Intel Xeon).", "rev-vdW-DF2 single point in our DFT code, with a search for lower electronic states, 2 runs (69 atoms): 583 to 1,055 s each on 32 vCPUs (AMD EPYC, Intel Xeon).", "RPBE single point in our DFT code, with a search for lower electronic states, 2 runs (69 atoms): 277 to 427 s each on 32 vCPUs (AMD EPYC).", "rev-vdW-DF2 single points on 3 structures in our DFT code, with a search for lower electronic states (69 atoms): 1,124 s on 32 vCPUs (AMD EPYC).", "RPBE single points on 3 structures in our DFT code, with a search for lower electronic states (69 atoms): 1,539 s on 32 vCPUs (AMD EPYC).", "r²SCAN+rVV10 force constants by finite differences in our DFT code, 4 runs (69 atoms): 2,028 to 2,656 s each on 32 vCPUs (AMD EPYC)."]}